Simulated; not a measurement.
{"formula": "CuMgAuO4", "space_group": "Imma", "property": "refractive index and optical absorption", "method": {"name": "r²SCAN by independent particles, moved to HSE06's gap, without excitons, local fields, phonons or spin–orbit coupling", "program": "dft"}, "notes": ["If this gap lies between the filled and the empty d levels of Au and Cu, HSE06 may overstate it, since in pyrite it sets such levels over 1 eV farther apart than GW does (Zhang and Jiang, 2021, Front. Chem. 9, 747972). The onsets would then be too high, and the index too low.", "The onsets share the error of HSE06's gap. In our one test on a compound with trivalent Cu, Ag or Au, the mixed-valent AgO, HSE06's gap was a few tenths of an eV narrower than the measured one, though it often overstates other metals' gaps between d levels.", "Coordinates of k are in the reciprocal axes of the conventional cell.", "The remaining notes are on the crystal's structure and ground state.", "r²SCAN binds monovalent Cu in oxides too weakly against divalent Cu and the metal, by about 0.1 eV for each Cu atom in our test against measurement. So it makes Cu₂O unstable against CuO and Cu, though the real one is stable.", "r²SCAN puts Cu's and Ag's filled d levels too high, so such a compound's gap is typically 0.8 to 1.5 eV too narrow, and can close."], "caution": "Some of these results are doubtful; see the notes after them.", "values": {"refractive_index_at_long_wavelengths": 2.21, "electronic_permittivity": 4.89, "refractive_index_at_589_nm": 2.31, "refractive_index_at_589_nm_by_polarisation": {"along a": 2.66, "along b": 2.31, "along c": 1.91}, "birefringence_at_long_wavelengths": 0.589, "birefringence_at_589_nm": 0.751, "abbe_number": null, "onset_of_direct_absorption_at_1_per_μm_eV": 1.93, "onset_above_band_gap_eV": 0.45, "onset_of_direct_absorption_at_10_per_μm_eV": 2.43, "direct_absorption_at_589_nm_per_μm": 6.6, "efficiency_of_an_ideal_solar_cell_0.5_μm_thick_by_direct_absorption_percent": 17.3}, "structure": {"cell": {"a": 5.453, "b": 5.789, "c": 11.821}, "sites": [["Cu", "4c", 0.25, 0.25, 0.25], ["Mg", "4e", 0, 0.25, 0.6434], ["Au", "4a", 0, 0, 0], ["O", "8h", 0, 0.0401, 0.2646], ["O", "8i", 0.2376, 0.25, 0.9671]], "relaxed_in": "r²SCAN", "starting_structure": "a calculated one from the Alexandria database"}, "ground_state": {"method": "r²SCAN", "program": "dft", "energy_above_hull_meV_per_atom": 93, "magnetic_order": "none"}, "notes_on_the_results": {"notes": ["The shift to HSE06's gap, of 1.35 eV, is probably set by d or f levels. It would then be false for the other transitions, and this spectrum far from the real one.", "Every transition is moved up by 1.35 eV, which makes the least direct gap 1.93 eV, as in HSE06. The band gap in HSE06 is 1.47 eV, and without phonons nothing is absorbed between the two.", "The transition across r²SCAN's least direct gap, at a point near k = (0.53, 0, 0.11), is weak: its Kane energy 2|p|²/m is 0.04 eV, as a mean over polarisations (0.00 along a, 0.12 along b and 0.00 along c). The first transition at that point whose mean Kane energy is 1 eV or more lies 2.47 eV higher.", "The polarisations' onsets lie close together: their spread, from where one reaches 1 per μm to where all do, is 0.01 eV.", "Up to 9 eV, the mean ε₂, smoothed by 0.1 eV, has peaks of 1.5 at 2.1 eV, 1.8 at 2.5 eV, 6.4 at 4.4 eV and 6.0 at 6.2 eV.", "Light of 589 nm lies above the direct gap, so the index there is the real part of a complex one, which we haven't tested and which can change fast with the wavelength. The mean index doesn't rise from 656 nm to 486, where it is 2.66 and 2.15, so it has no Abbe number.", "Sunlight (AM1.5G) offers 30.0 mA/cm² above the band gap of 1.47 eV, of which a film 500 nm thick on a mirror, with no reflection at its front, absorbs 16.3 by direct transitions. With only the radiative loss of a perfect absorber with that gap, a film's efficiency would be 17.3%. With so indirect a gap a real film also absorbs with a phonon's help, as silicon does, and could be far more efficient. That is as uncertain as the absorption near the edge.", "The shift exceeds the gap that it corrects, so the strength of the absorption near the edge is uncertain. If p, d or f levels of Au form a band edge, spin–orbit coupling mixes them, which can brighten a weak or forbidden transition, though not one that parity forbids.", "Spin–orbit coupling, which is left out, narrows the least direct gap by 0.06 eV, and may move the onsets by as much.", "In hindsight, the test on AgO probably shows no error of HSE06's."], "on_the_method": {"known_error": "In our test on pyrite, in which so large a shift was set by d levels, this method put the edge of absorption over 1 eV too high."}}, "run_times": {"this_property": ["HSE06 single point with band energies (14 atoms, 75 k-points, bands at 7 k-points): 29 s on 16 vCPUs (AMD EPYC).", "r²SCAN single point with independent-particle optics (14 atoms, 200 k-points, 100-point k-mesh for the optics, 114 bands, k·p interpolation between the k-points): 76 s on 4 vCPUs (AMD EPYC).", "r²SCAN single point with independent-particle optics (14 atoms, 200 k-points, 1 k-point for the optics, 19 empty bands): 28 s on 4 vCPUs (AMD EPYC).", "Together these used 15 vCPU-minutes."]}}